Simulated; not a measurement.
{"formula": "ScNbNi6", "space_group": "Pmm2", "property": "relaxed structure and formation energy", "method": {"name": "r²SCAN", "program": "dft", "known_error": "On alloys and other crystals with few anions or none in our tests, it missed measured formation enthalpies by 0.05 eV per atom and volumes by 1.5% on average. Its competing phases and elements may have used any of our builds. Put on one zero, their energies agreed within 0.13 meV per atom in nine of ten, but about one magnetic run in fifty ended in another state."}, "notes": ["A learned potential took the relaxation's first steps, and DFT finished it. No distortion of lower symmetry was looked for, except any that an order of spins or orbitals brings, so the crystal may be unstable against one.", "The hull is built from a list of measured and predicted phases of these elements, in the same method. Most of those were relaxed by a learned potential and then loosely by DFT, which in a few left the potential's cell as it was.", "In our tests the cohesive energies of 22 transition metals missed by 0.4 eV per atom on average, and a compound carries its elements' errors in proportion.", "The states at the Fermi level are averaged over about 0.1 eV.", "A label such as Ni1 counts that element's sites, in the structure's order.", "Our list of phases has no other structure of this formula, so none was compared."], "structure": {"cell": {"a": 4.128, "b": 5.155, "c": 4.611}, "sites": [["Sc", "1a", 0, 0, 0], ["Nb", "1d", 0.5, 0.5, 0.2987], ["Ni", "1b", 0, 0.5, 0.9576], ["Ni", "1c", 0.5, 0, 0.3609], ["Ni", "2g", 0, 0.2501, 0.4915], ["Ni", "2h", 0.5, 0.2618, 0.8045]], "relaxed_in": "r²SCAN", "before_relaxation": {"source": "a calculated one, made by putting other elements into a structure from the Materials Project or the Crystallography Open Database and relaxing it with the learned potential PET-OMat", "space_group": "Pmm2", "cell": {"a": 4.171, "b": 5.198, "c": 4.646}, "sites": [["Sc", "1a", 0, 0, 0], ["Nb", "1d", 0.5, 0.5, 0.3015], ["Ni", "1b", 0, 0.5, 0.959], ["Ni", "1c", 0.5, 0, 0.3598], ["Ni", "2g", 0, 0.2495, 0.4919], ["Ni", "2h", 0.5, 0.2609, 0.8055]]}}, "values": {"formation_energy_eV_per_atom": -0.31, "energy_above_hull_meV_per_atom": 31, "cohesive_energy_eV_per_atom": 5.11, "band_gap_eV": 0.0, "states_at_fermi_level_per_eV_per_atom": 0.47, "unenhanced_sommerfeld_coefficient_mJ_per_K2_per_mol_of_atoms": 1.1, "density_g_per_cm3": 8.29, "volume_Å3_per_atom": 12.26, "magnetic_order": "none", "dimensions_of_bonding": 3, "is_polar": true, "nearest_neighbours_Å": {"Ni–Ni": 2.45, "Sc–Ni": 2.58, "Nb–Ni": 2.59}, "neighbours": {"Sc": "12 Ni at 2.58 to 2.68 Å [anticuboctahedron]", "Nb": "12 Ni (10 at 2.59 and 2 at 2.64 Å) [anticuboctahedron]", "Ni1": "8 Ni (4 at 2.50, 2 at 2.51 and 2 at 2.78 Å), 2 Sc at 2.58 Å and 2 Nb at 2.59 Å [anticuboctahedron]", "Ni2": "8 Ni (2 at 2.45, 4 at 2.51 and 2 at 2.90 Å), 2 Nb at 2.59 Å and 2 Sc at 2.65 Å [anticuboctahedron]", "Ni3": "8 Ni at 2.51 to 2.78 Å, 2 Nb at 2.59 Å and 2 Sc at 2.61 and 2.68 Å [anticuboctahedron]", "Ni4": "8 Ni at 2.45 to 2.90 Å, 2 Nb at 2.59 and 2.64 Å and 2 Sc at 2.63 Å [anticuboctahedron]"}, "shortest_distances_of_other_pairs_Å": {"Sc–Nb": 3.58}, "lowest_mixture_of_other_formulas": [{"formula": "NbNi3", "space_group": "Pmmn", "share_of_atoms": 0.5, "formation_energy_eV_per_atom": -0.281, "structure_is_from": "the Materials Project"}, {"formula": "ScNi3", "space_group": "R-3m", "share_of_atoms": 0.5, "formation_energy_eV_per_atom": -0.401, "structure_is_by_analogy": true}], "energy_above_that_mixture_meV_per_atom": 31}, "notes_on_the_results": {"notes": ["The formation energy is relative to hcp Sc (ferromagnetic in r²SCAN, unlike the real metal; the moments lower that metal by about 40 meV per Sc atom), bcc Nb and ferromagnetic fcc Ni.", "No lower state came from starting with parallel or opposed spins."]}, "run_times": {"relaxation_and_ground_state": ["r²SCAN single point, 13 runs: from 14 s (8 atoms, 336 k-points, light settings) to 94 s (16 atoms, 192 k-points, spin-polarised, light settings) on 4 vCPUs, summing to 9.1 min.", "r²SCAN relaxation (8 atoms, 384 k-points, 7 steps): 39 s on 4 vCPUs (Intel Xeon 6975P-C).", "r²SCAN single point with band energies (8 atoms, 448 k-points, bands at 360 k-points): 48 s on 4 vCPUs (Intel Xeon 6975P-C).", "Together these used 42 vCPU-minutes."]}}